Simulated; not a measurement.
{"formula": "Ca3SiO4Br2", "space_group": "P-1", "property": "relaxed structure and formation energy", "method": {"name": "r²SCAN", "program": "dft", "known_error": "On oxides and halides in our tests, it missed measured formation enthalpies by 0.07 eV per atom and volumes by 1% on average. Its competing phases and elements may have used any of our builds. Put on one zero, their energies agreed within 0.13 meV per atom in nine of ten, but about one magnetic run in fifty ended in another state."}, "notes": ["A learned potential took the relaxation's first steps, and DFT finished it. No distortion of lower symmetry was looked for, except any that an order of spins or orbitals brings, so the crystal may be unstable against one.", "The hull is built from a list of measured and predicted phases of these elements, in the same method. Most of those were relaxed by a learned potential and then loosely by DFT, which in a few left the potential's cell as it was.", "A label such as Ca1 counts that element's sites, in the structure's order.", "The gap in r²SCAN is typically 20 to 30% too narrow, by our tests."], "caution": "Some of these results are doubtful; see the notes after them.", "values": {"formation_energy_eV_per_atom": -3.017, "energy_above_hull_meV_per_atom": 17, "cohesive_energy_eV_per_atom": 5.51, "band_gap_eV": 5.17, "gap_is_direct": true, "least_direct_gap_eV": 5.17, "density_g_per_cm3": 3.45, "volume_Å3_per_atom": 17.89, "magnetic_order": "none", "dimensions_of_bonding": 3, "is_polar": false, "nearest_neighbours_Å": {"Si–O": 1.62, "Ca–O": 2.23, "Ca–Br": 3.03}, "neighbours": {"Ca1": "6 O at 2.30 to 2.65 Å, 2 Si at 2.95 and 3.01 Å and 2 Br at 3.47 and 3.52 Å [2 more Br at 3.99 to 4.03 Å]", "Ca2 and Ca3": "3 O at 2.23 to 2.51 Å, 1 Si at 2.97 to 2.98 Å and 4 Br at 3.03 to 3.13 Å", "Si": "4 O (2 at 1.62, 1 at 1.64 and 1 at 1.65 Å) [SiO₄ tetrahedron, angles 106 to 115°]", "O1 and O2": "1 Si at 1.62 Å and 3 Ca at 2.42 to 2.65 Å", "O3": "1 Si at 1.64 Å and 3 Ca (2 at 2.23 and 1 at 2.52 Å)", "O4": "1 Si at 1.65 Å and 3 Ca (1 at 2.25, 1 at 2.26 and 1 at 2.30 Å)", "Br1": "5 Ca at 3.03 to 3.47 Å", "Br2": "5 Ca (4 at 3.04 to 3.13 and 1 at 3.52 Å)"}, "shortest_distances_of_other_pairs_Å": {"Ca–Ca": 3.74}, "lowest_mixture_of_other_formulas": [{"formula": "Ca2SiO4", "space_group": "Pnma", "share_of_atoms": 0.7, "formation_energy_eV_per_atom": -3.327, "structure_is_from": "the Materials Project"}, {"formula": "CaBr2", "space_group": "R-3m", "share_of_atoms": 0.3, "formation_energy_eV_per_atom": -2.313, "structure_is_from": "Alexandria"}], "energy_above_that_mixture_meV_per_atom": 6}, "structure": {"cell": {"a": 5.962, "b": 7.598, "c": 8.407, "alpha": 103.02, "beta": 104.9, "gamma": 90.15}, "sites": [["Ca", "2i", 0.1231, 0.26, 0.0298], ["Ca", "2i", 0.3172, 0.9232, 0.7003], ["Ca", "2i", 0.321, 0.4252, 0.6988], ["Si", "2i", 0.3782, 0.746, 0.9876], ["O", "2i", 0.2145, 0.9142, 0.9665], ["O", "2i", 0.2169, 0.566, 0.9684], ["O", "2i", 0.3991, 0.2108, 0.8447], ["O", "2i", 0.4902, 0.7053, 0.8231], ["Br", "2i", 0.2055, 0.6011, 0.3963], ["Br", "2i", 0.2116, 0.0971, 0.3994]], "relaxed_in": "r²SCAN", "before_relaxation": {"source": "a calculated one from the Materials Cloud three-dimensional crystals database, as copied in the data set Massive Atomic Diversity", "space_group": "P-1", "cell": {"a": 5.941, "b": 7.511, "c": 8.345, "alpha": 102.98, "beta": 104.52, "gamma": 90.07}, "sites": [["Ca", "2i", 0.1257, 0.2598, 0.0319], ["Ca", "2i", 0.3133, 0.9226, 0.698], ["Ca", "2i", 0.317, 0.425, 0.6967], ["Si", "2i", 0.376, 0.7461, 0.987], ["O", "2i", 0.2099, 0.9167, 0.9639], ["O", "2i", 0.2121, 0.5631, 0.9654], ["O", "2i", 0.4013, 0.2105, 0.8433], ["O", "2i", 0.4909, 0.7049, 0.8206], ["Br", "2i", 0.2063, 0.6015, 0.3968], ["Br", "2i", 0.2126, 0.0974, 0.4004]]}}, "notes_on_the_results": {"notes": ["Through its 6 O and 2 Br, Ca1 shares edges with 9 Ca and 2 Si, and corners with 2 Ca and 2 Si. Through its 3 O and 4 Br, Ca2 shares edges with 9 Ca and 1 Si, and corners with 4 Ca and 1 Si. Through its 3 O and 4 Br, Ca3 shares edges with 10 Ca and 1 Si, and corners with 2 Ca and 1 Si. Through its 4 O, Si shares edges with 4 Ca, and corners with 4 Ca.", "The formation energy is relative to fcc Ca, diamond Si, O₂ molecules and solid Br₂.", "The crystal lies 17 meV per atom above another structure of this formula, one built by analogy with a form of Ca₃SiO₄Cl₂, in space group P2_1/c. That structure has a formation energy of −3.034 eV per atom and 18.2 Å³ per atom, and is listed with 40 atoms in its primitive cell. On its own mesh of k-points, that structure's gap is 5.1 eV in r²SCAN.", "The CaBr₂ in the mixture lies 8 meV per atom below a measured form, which is in space group Pnnm (COD 4031227).", "No moments survive from a start with parallel spins.", "The band gap is direct, at Γ."]}, "run_times": {"relaxation_and_ground_state": ["The learned potential PET-MAD, first guess at the structure, which DFT may not use (20 atoms): 17 s on 4 vCPUs (AMD EPYC).", "r²SCAN single point, 2 runs (20 atoms): 13 s (120 k-points) and 20 s (36 k-points, spin-polarised) on 16 vCPUs.", "r²SCAN relaxation (20 atoms, 36 k-points, 5 steps): 9 s on 16 vCPUs (AMD EPYC).", "r²SCAN single point with band energies, 2 runs (20 atoms, 36 k-points): 13 s (bands at 7 k-points) and 17 s (bands at 116 k-points) on 16 vCPUs (AMD EPYC).", "Together these used 20 vCPU-minutes."]}}